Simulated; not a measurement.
{"material": "amorphous Ga₀.₈Ba₀.₂O₁.₄ on 4H-SiC", "family": "amorphous insulators on GaN and silicon carbide", "design": {"channel": "4H-SiC", "host": "Ga", "guest": "Ba", "share": 0.2, "nitrogen": 0}, "what": "one cell of amorphous Ga₀.₈Ba₀.₂O₁.₄", "formula": "Ba10Ga40O70", "method": "Quenched from the melt with the learned potential PET-MAD, which also gave the vibrations, and relaxed with its cell in r²SCAN (our DFT code). The gap with vibrations is from one snapshot, so its difference from the gap at rest is noisy. A gap is at Γ. It passes over one filled level for every 20 anions, and up to as many empty ones that are spread over fewer than ten atoms. The optical permittivity is from r²SCAN in VASP.", "check_against_measurements": {"summary": "Barriers for holes were compared with 18 photoemission values from three groups, mostly of simple oxides on GaN. A change of insulator within one group's values was 0.63 eV off, against 1.03 eV for predicting no change, but among the metal oxides alone it was hardly better than predicting no change. Barriers for electrons failed the same check (1.6 eV off, no better than no change), and oxynitrides, the interface's own dipole and the other properties are unchecked.", "properties": {"barrier for holes": {"bar": "missed, with an error in a change of 0.63 eV, where 0.5 was allowed and predicting no change gives 1.03", "least_change_taken_as_resolved": "0.65 eV"}}, "failed": {"barrier for electrons": "an error in a change of 1.63 eV, against a bar of 0.50 and 1.60 for predicting no change"}}, "known_limit": "Against 12 measured cases on GaN and SiC, ten of this method's conduction edges were within about 0.8 eV, as often high as low. MgO's was about 3 eV too low, and that of an oxide of Al and Ti 1.5 eV too high. So a change in the barrier for electrons between insulators was no better than predicting none.", "caveats": ["By our own rule, a cell is partly crystallised if its cations' strongest Bragg peak is over half a perfect crystal's. Glassy ones have 0.15 to 0.4 of it, and some lie between.", "The hybrid's gaps of these glasses can miss those of real films by about 2 eV either way. Silica's is 9.9 eV against a measured 8.9 (Afanas'ev and Stesmans, 2000), and MgO's barriers on GaN are 2.3 eV for holes and 0.1 for electrons, against a measured 1.2 and 2.8 (Supardan and colleagues, 2019)."], "quench_ps": 14.1, "partly_crystallised": false, "density_g_cm3": 4.777, "optical_permittivity_zz": 3.156, "gap_ev": {"r2scan": 3.025, "hse06": 4.117, "dielectric_dependent_pbe0": 5.493, "dielectric_dependent_pbe0_with_vibrations": 5.32}, "cations": {"Ba": {"anions_around": 6.2, "median_bond_angstrom": 2.751}, "Ga": {"anions_around": 4.225, "median_bond_angstrom": 1.864}}, "largest_force_left_ev_angstrom": 0.07, "structure_from_learned_potential": {"lattice_angstrom": [[12.223, 0.0, 0.0], [0.0, 12.223, 0.0], [0.0, 0.0, 12.223]], "sites_fractional": [["O", 0.1342, 0.0408, 0.983], ["O", 0.2448, 0.3873, 0.2988], ["O", 0.8443, 0.3781, 0.1537], ["O", 0.989, 0.3434, 0.301], ["Ga", 0.362, 0.0209, 0.5261], ["O", 0.6122, 0.0504, 0.9945], ["Ga", 0.2401, 0.6458, 0.0549], ["O", 0.3074, 0.6678, 0.7126], ["Ba", 0.5236, 0.7714, 0.1593], ["O", 0.0288, 0.2759, 0.9501], ["O", 0.1752, 0.6325, 0.9219], ["O", 0.3585, 0.8009, 0.2999], ["Ga", 0.9483, 0.6497, 0.3937], ["O", 0.49, 0.374, 0.7028], ["Ga", 0.9896, 0.9941, 0.5159], ["O", 0.4582, 0.0679, 0.7785], ["Ga", 0.2449, 0.4084, 0.1513], ["Ba", 0.6082, 0.2046, 0.8513], ["Ga", 0.5437, 0.9636, 0.7083], ["Ba", 0.1808, 0.8099, 0.4233], ["Ga", 0.3604, 0.4029, 0.7659], ["Ga", 0.7089, 0.37, 0.0785], ["Ga", 0.1075, 0.1828, 0.0364], ["Ga", 0.5935, 0.6759, 0.491], ["O", 0.166, 0.174, 0.3562], ["Ga", 0.8601, 0.4249, 0.3031], ["Ga", 0.6661, 0.5684, 0.9119], ["O", 0.9627, 0.7148, 0.0664], ["Ba", 0.8289, 0.9784, 0.1844], ["O", 0.097, 0.6338, 0.6953], ["O", 0.2174, 0.0573, 0.7518], ["Ga", 0.2288, 0.978, 0.8793], ["O", 0.8664, 0.227, 0.7875], ["O", 0.8408, 0.9703, 0.5493], ["Ga", 0.1253, 0.3258, 0.3663], ["O", 0.2038, 0.0135, 0.5097], ["Ga", 0.3429, 0.1463, 0.7273], ["Ga", 0.3472, 0.2882, 0.9746], ["O", 0.2243, 0.2767, 0.0652], ["O", 0.6762, 0.9728, 0.7783], ["O", 0.4863, 0.8225, 0.7327], ["O", 0.7041, 0.4964, 0.7838], ["Ga", 0.4554, 0.5072, 0.0217], ["Ga", 0.0476, 0.7742, 0.1702], ["O", 0.3834, 0.4243, 0.914], ["O", 0.2288, 0.6136, 0.4842], ["O", 0.8662, 0.6862, 0.6884], ["O", 0.3255, 0.9479, 0.9896], ["O", 0.4706, 0.9864, 0.169], ["O", 0.0496, 0.8885, 0.6083], ["O", 0.2396, 0.4441, 0.6954], ["Ga", 0.8838, 0.2308, 0.9372], ["Ga", 0.1884, 0.9361, 0.0927], ["O", 0.8561, 0.5733, 0.2939], ["O", 0.3275, 0.1634, 0.5796], ["O", 0.4181, 0.0283, 0.3841], ["O", 0.166, 0.5284, 0.118], ["O", 0.1727, 0.8582, 0.8], ["O", 0.6017, 0.1709, 0.3874], ["Ga", 0.1665, 0.1639, 0.5098], ["Ga", 0.3669, 0.9434, 0.268], ["Ga", 0.9133, 0.2354, 0.188], ["Ga", 0.4628, 0.0247, 0.0223], ["O", 0.4493, 0.6886, 0.5147], ["Ga", 0.2186, 0.5697, 0.6207], ["O", 0.7757, 0.3445, 0.939], ["Ba", 0.8833, 0.8833, 0.7562], ["O", 0.6801, 0.775, 0.5695], ["O", 0.6416, 0.5668, 0.59], ["O", 0.8258, 0.1637, 0.2893], ["O", 0.1916, 0.7809, 0.109], ["O", 0.7912, 0.604, 0.9829], ["O", 0.3936, 0.3965, 0.1184], ["O", 0.6295, 0.2835, 0.1721], ["Ga", 0.533, 0.7468, 0.8535], ["O", 0.319, 0.8849, 0.6008], ["Ga", 0.6159, 0.4389, 0.667], ["Ga", 0.81, 0.3756, 0.7732], ["Ga", 0.6682, 0.9311, 0.9264], ["Ga", 0.1001, 0.0587, 0.278], ["O", 0.0512, 0.7074, 0.3035], ["O", 0.6088, 0.4732, 0.0285], ["O", 0.938, 0.4528, 0.7407], ["Ba", 0.0845, 0.2912, 0.7251], ["Ga", 0.8182, 0.7387, 0.038], ["O", 0.0102, 0.9804, 0.3692], ["Ba", 0.362, 0.5834, 0.3411], ["O", 0.0242, 0.1303, 0.5723], ["Ba", 0.4282, 0.216, 0.2373], ["O", 0.8007, 0.8737, 0.9686], ["O", 0.5451, 0.8484, 0.9612], ["O", 0.8366, 0.7611, 0.394], ["Ba", 0.8192, 0.2053, 0.5281], ["Ga", 0.3941, 0.7583, 0.6316], ["O", 0.3839, 0.6231, 0.0933], ["Ga", 0.1855, 0.7067, 0.798], ["O", 0.7405, 0.7631, 0.1674], ["O", 0.3074, 0.2603, 0.8178], ["Ga", 0.7209, 0.6635, 0.682], ["O", 0.7144, 0.3261, 0.6614], ["O", 0.515, 0.6093, 0.9075], ["Ga", 0.6982, 0.2455, 0.2993], ["O", 0.5193, 0.0035, 0.5647], ["Ga", 0.9614, 0.5773, 0.6537], ["O", 0.0469, 0.927, 0.1635], ["O", 0.0461, 0.1586, 0.172], ["O", 0.9682, 0.559, 0.5058], ["Ga", 0.5717, 0.0293, 0.4205], ["O", 0.6701, 0.929, 0.3745], ["Ga", 0.7617, 0.8661, 0.4766], ["Ba", 0.9887, 0.5142, 0.9891], ["O", 0.4356, 0.1764, 0.0116], ["O", 0.7542, 0.3596, 0.383], ["O", 0.8556, 0.1584, 0.062], ["Ga", 0.1823, 0.9386, 0.6551], ["O", 0.6762, 0.7149, 0.8147], ["O", 0.6129, 0.6545, 0.3446], ["O", 0.1351, 0.315, 0.5158], ["O", 0.2381, 0.0089, 0.2183], ["Ga", 0.7499, 0.6829, 0.2921]]}, "structure_after_r2scan": {"lattice_angstrom": [[12.295, -0.046, 0.138], [-0.046, 12.166, 0.255], [0.138, 0.255, 12.281]], "sites_fractional": [["O", 0.1386, 0.0447, 0.9854], ["O", 0.2442, 0.394, 0.298], ["O", 0.8459, 0.3798, 0.1513], ["O", 0.9875, 0.344, 0.3015], ["Ga", 0.3605, 0.0239, 0.5261], ["O", 0.6062, 0.0473, 0.9908], ["Ga", 0.2397, 0.6453, 0.0524], ["O", 0.3057, 0.6689, 0.714], ["Ba", 0.5197, 0.7684, 0.1594], ["O", 0.0299, 0.2776, 0.9504], ["O", 0.1719, 0.6333, 0.9231], ["O", 0.353, 0.7972, 0.3018], ["Ga", 0.9453, 0.6481, 0.393], ["O", 0.4953, 0.3696, 0.7098], ["Ga", 0.9894, 0.9949, 0.5181], ["O", 0.4574, 0.0708, 0.7792], ["Ga", 0.2475, 0.4077, 0.1496], ["Ba", 0.6079, 0.2074, 0.8515], ["Ga", 0.5417, 0.968, 0.7096], ["Ba", 0.1745, 0.8102, 0.4269], ["Ga", 0.3632, 0.403, 0.7654], ["Ga", 0.7117, 0.3711, 0.0761], ["Ga", 0.1079, 0.1838, 0.0375], ["Ga", 0.5916, 0.6765, 0.4924], ["O", 0.1664, 0.1802, 0.3557], ["Ga", 0.8595, 0.4253, 0.298], ["Ga", 0.6691, 0.5692, 0.9082], ["O", 0.9593, 0.71, 0.0701], ["Ba", 0.8375, 0.9744, 0.1922], ["O", 0.0974, 0.634, 0.6979], ["O", 0.2166, 0.0602, 0.751], ["Ga", 0.2282, 0.9787, 0.8802], ["O", 0.8696, 0.2252, 0.7928], ["O", 0.8403, 0.9689, 0.5463], ["Ga", 0.1234, 0.3312, 0.3651], ["O", 0.2037, 0.0182, 0.5106], ["Ga", 0.3442, 0.1491, 0.7252], ["Ga", 0.3444, 0.2867, 0.9717], ["O", 0.2242, 0.2766, 0.0667], ["O", 0.6731, 0.9756, 0.777], ["O", 0.4842, 0.8249, 0.7334], ["O", 0.708, 0.4974, 0.782], ["Ga", 0.4554, 0.5067, 0.0159], ["Ga", 0.0475, 0.7678, 0.1679], ["O", 0.3797, 0.4259, 0.9119], ["O", 0.2266, 0.6167, 0.4867], ["O", 0.8666, 0.686, 0.6821], ["O", 0.3253, 0.9496, 0.989], ["O", 0.4662, 0.9842, 0.167], ["O", 0.0493, 0.8895, 0.6132], ["O", 0.2457, 0.4417, 0.6911], ["Ga", 0.8858, 0.2303, 0.9405], ["Ga", 0.1866, 0.936, 0.0967], ["O", 0.8532, 0.5744, 0.2969], ["O", 0.3292, 0.1661, 0.5779], ["O", 0.4178, 0.0233, 0.3836], ["O", 0.1644, 0.5245, 0.1147], ["O", 0.174, 0.86, 0.8027], ["O", 0.5968, 0.1704, 0.3866], ["Ga", 0.166, 0.1672, 0.5097], ["Ga", 0.3647, 0.9415, 0.2706], ["Ga", 0.9136, 0.2353, 0.1897], ["Ga", 0.4579, 0.0264, 0.0209], ["O", 0.4491, 0.6889, 0.5208], ["Ga", 0.2208, 0.5734, 0.6247], ["O", 0.7797, 0.3453, 0.9388], ["Ba", 0.8739, 0.8789, 0.7542], ["O", 0.6794, 0.7737, 0.567], ["O", 0.6442, 0.5647, 0.5881], ["O", 0.8261, 0.1617, 0.2939], ["O", 0.1914, 0.7788, 0.106], ["O", 0.7906, 0.6069, 0.98], ["O", 0.3951, 0.3958, 0.117], ["O", 0.6335, 0.2808, 0.1718], ["Ga", 0.5368, 0.7458, 0.8503], ["O", 0.3159, 0.8862, 0.6018], ["Ga", 0.6206, 0.4369, 0.6703], ["Ga", 0.8138, 0.375, 0.7753], ["Ga", 0.6666, 0.9304, 0.9265], ["Ga", 0.1047, 0.065, 0.2835], ["O", 0.0533, 0.7039, 0.3045], ["O", 0.6093, 0.4706, 0.0249], ["O", 0.9418, 0.452, 0.7428], ["Ba", 0.0863, 0.2893, 0.7263], ["Ga", 0.8174, 0.7385, 0.0391], ["O", 0.0137, 0.981, 0.3721], ["Ba", 0.3582, 0.5796, 0.3475], ["O", 0.0223, 0.1304, 0.5721], ["Ba", 0.4339, 0.2135, 0.2318], ["O", 0.7992, 0.8752, 0.9667], ["O", 0.5487, 0.8389, 0.9602], ["O", 0.8364, 0.7632, 0.3897], ["Ba", 0.8248, 0.2104, 0.5282], ["Ga", 0.3953, 0.7627, 0.6331], ["O", 0.3837, 0.6232, 0.0851], ["Ga", 0.1838, 0.7084, 0.7975], ["O", 0.7372, 0.7626, 0.1663], ["O", 0.3079, 0.2585, 0.8181], ["Ga", 0.7224, 0.6598, 0.6779], ["O", 0.7199, 0.3255, 0.6663], ["O", 0.517, 0.6041, 0.8984], ["Ga", 0.6988, 0.2428, 0.3002], ["O", 0.5163, 0.0048, 0.5652], ["Ga", 0.9637, 0.5789, 0.6538], ["O", 0.0447, 0.9204, 0.162], ["O", 0.0454, 0.1579, 0.1743], ["O", 0.9668, 0.5582, 0.508], ["Ga", 0.5703, 0.0269, 0.4214], ["O", 0.6705, 0.9304, 0.3747], ["Ga", 0.7634, 0.8667, 0.4743], ["Ba", 0.99, 0.5138, 0.9863], ["O", 0.4363, 0.1787, 0.0105], ["O", 0.7517, 0.3581, 0.3791], ["O", 0.8574, 0.1585, 0.0682], ["Ga", 0.1806, 0.9415, 0.6575], ["O", 0.679, 0.7157, 0.8077], ["O", 0.6107, 0.6552, 0.3474], ["O", 0.1351, 0.3173, 0.5141], ["O", 0.2352, 0.0064, 0.2213], ["Ga", 0.748, 0.6844, 0.2941]]}, "run_times": ["r²SCAN and HSE06 on the channel's crystal in our DFT code (8 atoms): 8 s on 16 vCPUs (Intel Xeon).", "melt, quench and vibrations of the glass with PET-MAD, 6 runs (120 atoms): 3,152 to 3,788 s each on 4 vCPUs (AMD EPYC).", "r²SCAN relaxation of the glass in our DFT code, 6 runs (120 atoms): 149 to 359 s each on 16 vCPUs (AMD EPYC, Intel Xeon).", "levels of the glass in our DFT code, once with HSE06 and twice with dielectric-dependent PBE0, 6 runs (120 atoms): 638 to 906 s each on 16 vCPUs (AMD EPYC, Intel Xeon).", "melt and quench of the insulator on the channel with PET-MAD, 10 runs (288 atoms): 1,156 to 4,419 s each on 16 vCPUs (AMD EPYC).", "r²SCAN relaxation of the stack in our DFT code, 10 runs (384 atoms): 206 to 822 s each on 16 vCPUs (Intel Xeon)."]}